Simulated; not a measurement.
{"formula": "Sr2SnO4", "space_group": "P4_2/ncm", "property": "spin–orbit splittings at the band edges", "method": {"name": "r²SCAN with spin–orbit coupling", "program": "dft", "known_error": "In our tests on 11 semiconductors with no atom heavier than tellurium, r²SCAN's split-off energies were typically 5% under the measured ones (in Carrier and Wei, arXiv:cond-mat/0403409), while its gaps are usually too narrow, and its spin splittings have had only one test against measurement (Sakano et al., arXiv:1205.3005)."}, "notes": ["The bands, and so the gap, were made self-consistent with spin–orbit coupling, with no atom moved.", "The crystal has an inversion, which with time reversal keeps every level twofold, so no band's spins are split.", "The remaining notes are on the crystal's structure and ground state.", "The gap in r²SCAN is typically 20 to 30% too narrow, by our tests."], "values": {"r²SCAN_gap_without_the_coupling_eV": 3.62, "r²SCAN_gap_with_the_coupling_eV": 3.63, "valence_top_at": "Γ", "conduction_bottom_at": "Γ", "valence_spin_splitting_meV": 0, "valence_spin_splitting_coefficient_α_eV_Å": 0, "conduction_spin_splitting_meV": 0, "conduction_spin_splitting_coefficient_α_eV_Å": 0}, "measured": ["Measured on Sr2SnO4 (Cmce): optical gap 4.6 eV (roughly, at an unstated temperature, by optical absorption)."], "structure": {"origin_choice": 2, "cell": {"a": 5.772, "c": 12.501}, "sites": [["Sr", "8i", 0.0117, 0.0117, 0.1468], ["Sn", "4c", 0, 0, 0.5], ["O", "4a", 0.75, 0.25, 0], ["O", "4e", 0.25, 0.25, 0.4752], ["O", "8i", 0.0365, 0.0365, 0.6628]], "relaxed_in": "r²SCAN", "starting_structure": "a calculated one from the Materials Project"}, "ground_state": {"method": "r²SCAN", "program": "dft", "energy_above_hull_meV_per_atom": 0, "magnetic_order": "none"}, "notes_on_the_results": {"notes": ["Without the coupling, neither edge is a threefold level that lies clear of the other bands, so no split-off energy is given."]}, "run_times": {"this_property": ["r²SCAN+SOC single point with band energies (28 atoms, 32 k-points, with a search for the band edges): 8.4 min on 16 vCPUs (AMD EPYC)."]}}